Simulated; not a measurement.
{"film": "Mo", "face": "Mo(110)", "precursor": "MoF5", "co_reactants": ["SiH4"], "about": "A calculated cycle of thermal atomic layer deposition (ALD), in growth on one face of the film itself, so it says nothing of nucleation on another material. Its values are calculated, and use a measurement only where they say so. The precursor and the process may never have been tried, and volatility wasn't calculated. * marks an adsorbed species, (g) a gas and (s) a solid. Formulas show which atoms are joined, and no multiple bonds.", "caveat": "In rev-vdW-DF2's tests of this slab with Cl, CO and an adatom, a finer k-mesh than the energies' moved an energy of adsorption by up to 0.03 eV (1.5%), a wider cell (where the site was the same) by 0.02 eV (0.8%), and more held layers by 0.02 eV (0.9%), where the percentages are of those energies' mean size.", "series": ["Thermal ALD on Mo(110) with SiH4, in which the metal's precursor changes", "Thermal ALD on Mo(110) from MoF5, in which the co-reactant changes", "Thermal ALD from MoF5 and SiH4, in which the film or its face changes"], "conditions": "MoF5 at 10 Pa for 2 s, then SiH4 at 100 Pa for 10 s, each followed by 5 s in vacuum. Single MoF5 units are in equilibrium with larger molecules, which are taken to land as such units with no barrier.", "method": {"slab": "The slab was cut from the crystal at rev-vdW-DF2's lattice (a = 3.149 Å), and is 6.7 Å thick, with its lowest 50% of atoms held.", "dft": "Plane-wave PAW DFT in our DFT code. Each adsorbed fragment and each step was calculated alone on a slab about 11 to 14 Å wide. Learned potentials proposed poses and paths, and rev-vdW-DF2 gave the structures and the adsorbates' harmonic vibrations. r²SCAN+rVV10, optB88-vdW and RPBE are single points on those. optB88-vdW is close kin to rev-vdW-DF2, so their agreement shows little. RPBE has no dispersion, and can leave a molecule unbound on those structures, which acts as a false barrier to its landing, so its kinetics means little for bulky precursors.", "network": "The steps were listed by rule: the loss of each ligand, the scissions of small fragments, chosen transfers of H and of ligands, and the ways to volatile products. A step outside that list may be faster. A metal complex or silane that any of our cycles doses is taken only in the pose in which it lands, even where a step makes it on the face. Some have a form that is lower by 0.2 to about 2 eV, so such a step can be far too slow.", "rates": "Harmonic transition-state theory, on the adsorbates' own modes less a saddle's lowest, with those under 50 cm⁻¹ raised to that, and ideal gases with their full entropy. There's no tunnelling, and equivalent paths count once. Diffusion and a molecule's landing in its adsorbed state are assumed to have no barrier. An atom joins or leaves a solid, with no barrier, as a bare adatom. On a flat face a lone one usually lies well above the solid, so the last ligand may leave more easily at a real step or island. A metal atom can also do so with one of the face's O, as at a kink, and in a further run with one halogen. Either can give etching, which may or may not be real. Where DFT's layers of a compound film's own elements, or of Al or Zn, gather into islands, atoms also pass straight between those and the solids, which can speed etching as well as growth, though a step's values are a lone adatom's. Other atoms first have to leave theirs.", "simulation": "Our own mean-field rate equations, with 15 sites a nm² and nothing fitted to measurements, ran from the clean face for up to 100 cycles. Residues can go on building up for thousands, so even a growth that isn't marked as still changing may later fall, or stop. By-products never return, one with a metal, Si or B but no C or H leaves no faster than its vapour pressure in that functional allows (where it isn't also a reactant, and the calculated solids and 100 Pa of O2 can make it up; RPBE's is often many powers of ten above the others', and can give false etching), and the face keeps its structure. In a cycle, residues stay on top and block the face, and a solid that their chemical potentials favour is only noted. The precursor was also run by itself, on the steps that all its cycles on this face share, and once more with its metal's carbides, nitrides, oxides and phosphides free to grow and one atomic layer of the film within reach. Any carbon of its own can also become graphite, with no barrier, in a third such run, and in no other. In those three its own O, and its N except on a nitride, are crowded as its other fragments are. No other solid has a surface of its own, so the model can miss the growth of an oxide that ends a real window. The cycles ended sooner only where they repeated exactly, or were very slow to integrate. Any others are marked as still changing if their deposit varied by over 5% plus 0.005 atoms a nm² in the last 30, unless they swing. A swing's mean can depend on the time steps. Si or B that nothing takes up stays adsorbed, so its dose limits itself by assumption. Bare foreign adatoms that are under 1e-20 a site name no solid, unless the face also holds islands of them, or bare carbon chains.", "crowding": "A fragment's binding weakens as in DFT's layers of it, or of one with the same two or more atoms other than H, and steeply beyond the densest, which a small cell can make too sharp for a large ligand. Any other, and NH3, is raised by the layer's spreading pressure times its van der Waals footprint, and if it's volatile by at most its binding. Any attraction in DFT's layers is left out, unless single atoms gather into islands. A gas with a calculated vapour pressure counts as volatile above 1e-4 Pa, a sharp switch that can itself start or stop the growth. Only this cycle's own layers lend their curves, so another cycle on this face may crowd the same fragment differently. A molecule that may lie on top of the layer takes almost no room, so one that evaporates slowly can pile up past a layer. A metal complex's saddle is raised as its reactants are, and any other by the mean of its two sides. There are no hydrogen bonds between unlike species, so NH3 and H2O are hindered too much. In 5678 of our rev-vdW-DF2 calculations of a fragment or a saddle in a layer of another, made after this rule was chosen, the mean rise was 0.52 eV, and 0.80 eV by this rule, whose mean error was 0.50 eV (77% of the rises' mean size). 40% of those layers were of O, CO, Cl or F, and 75% on pure metals. A full layer can jam, since a step's products need their whole size in it, which can give a false lack of growth. Growth can be very sensitive to those sizes: making one residue 7% smaller cut one cycle's a hundredfold, and giving fragments that differ only in H their own sizes, in place of one, moved some onsets by over 200 K, in several functionals alike. The model also assumes that H crowds only H, that bare metal atoms crowd only each other, that a co-reactant's own O, N, halogen, Si, B, Al or Zn species crowd only each other (but for O beside a halide or oxide precursor), and that all the rest crowd each other. In DFT's layers those groups do crowd each other. The assumption stands in for a real layer's defects and for reactions on top of it, so the groups' amounts can add up to more than a real face holds. One further run has a single group."}, "checks_against_measurements": ["This model missed our pass mark against published processes (70% of each outcome right, and temperatures within 50 K, better than guessing their median and 75% in order). So did an earlier version, whose cases guided its changes. It ran at its own doses, on flat faces, and is fitted to no case, but wasn't built blind to any. Growth counted, self-limited or not, at any temperature that the paper tried, unless one foreign solid stayed favoured. The figures are rev-vdW-DF2's. Its new cases are too few for a pass. Of 6 processes that grew the metal, it grew it in 3, but all of those are just old cases with one more dose. In 6 that grew an oxide or a nitride, it grew no metal, but nothing else either. For 7 precursors, its temperatures of decomposition were a mean 219 K from the published ones (42% of the absolute temperature; +162 K with its sign), or 120 K (23%; +40 K) if their carbon can become graphite, against 85 K for guessing their median. Many of the published ones are only upper bounds, and one is disputed. On the old cases, which are no test of the changes, it grew the metal in 19 of the 24 that did (RPBE in 4, and rev-vdW-DF2 in 2 if every adsorbate crowds every other), and wrongly in 3 of the 11 that didn't. It was off by 78 K (16%; +58 K) in 18 lowest reported temperatures of growth, against 47 K for guessing, and by 267 K (50%; +255 K) in 8 of decomposition, or 126 K (24%; +37 K) with graphite, against 86 K. Temperatures outside 50 to 650 °C count as those ends, and without graphite 9 of the 15 precursors didn't decompose below 650 °C. Most of the processes that grew the metal burn the ligands of Ru, Rh or Ir, and none confirms the model's growth from a chloride, or of a silicide or an aluminide.", "Against the tabulated enthalpies of 26 whole reactions of 12 precursors (halides, carbonyls and RuO₄), for each molecule of precursor, the mean absolute error was 1.57 eV (47% of the mean size) in rev-vdW-DF2, 1.59 (47%) in r²SCAN+rVV10, 1.94 (57%) in optB88-vdW and 1.76 (52%) in RPBE. Every one was too far uphill in every method, so the methods' spread doesn't show this error. VASP repeated three of them in all but RPBE, and was a further 0.05 to 0.36 eV uphill (2% to 13% of the error). In rev-vdW-DF2, 93 differences between them of over 0.3 eV (5.1 on average) were 15% off, and 95% had the right sign. So rev-vdW-DF2 missed our pass mark (0.5 eV and 15%). For 3 that burn two precursors' ligands, the mean absolute error was 5.53 eV (8.9% of the mean size) in rev-vdW-DF2, 4.46 (7.1%) in r²SCAN+rVV10, 5.67 (9.1%) in optB88-vdW and 4.88 (7.8%) in RPBE. So rev-vdW-DF2 missed our pass mark (the same).", "Against 15 barriers of small molecules on Ru, Rh, Ir and NiAl, derived from measurements (three are those of functionals that match molecular beams, one of them RPBE), the mean absolute error was 0.41 eV (46% of the mean size) in rev-vdW-DF2, 0.50 (55%) in r²SCAN+rVV10, 0.35 (39%) in optB88-vdW and 0.16 (18%) in RPBE. On average rev-vdW-DF2 put the 7 from the gas 0.56 eV (77%) too low, the 5 splittings on the surface 0.29 eV (31%) too low and the 3 recombinations 0.28 eV (22%) too high. In rev-vdW-DF2, 29 differences between them of over 0.2 eV (0.87 on average) were 58% off, and 86% had the right sign. So rev-vdW-DF2 missed our pass mark (0.2 eV and 25%, with differences under 50% off and 85% right in sign). RPBE met it. Trends between faces are barely tested. No measured case had a halogen, a precursor or a large ligand, or was on Mo or a silicide.", "Against 9 binding energies of H, O and small molecules on Ru, Rh and Ir, derived from measurements, the mean absolute error was 0.33 eV (29% of the mean size) in rev-vdW-DF2, 0.49 (43%) in r²SCAN+rVV10, 0.33 (29%) in optB88-vdW and 0.29 (25%) in RPBE. In rev-vdW-DF2, all of them were too strong. RPBE's error is mostly that of NH₃ and two alkanes, which it binds too weakly or not at all. In rev-vdW-DF2, 7 differences between them of over 0.2 eV (0.61 on average) were 25% off, and 100% had the right sign. So rev-vdW-DF2 missed our pass mark (0.2 eV and 25%, with differences under 50% off and 85% right in sign). Trends between faces are barely tested. No measured case had a halogen, a precursor or a large ligand, or was on Mo or a compound."], "this_network": {"fragments": 27, "steps": {"with a saddle": 29, "with no saddle on their lowest proposed path": 2, "with an estimated top": 2, "dropped, since a fragment of theirs falls apart by itself": 3}, "layers": 6}, "how_steps_are_given": "Each functional's list is the reaction energy and the barrier (electronic, in eV), and log10 of the rate constant per second at 200, 300 and 400 °C. All are for the bare face, and count from reactants that lie apart, so crowding changes them. A rate is the constant times each reactant's coverage, and a landing's is for one site at its dose's pressure. The bonds and the prefactor are rev-vdW-DF2's, and the prefactor goes with the electronic barrier at 300 °C. The lists of fastest steps rank only scissions, chosen transfers and desorption, and not additions or most other reverse steps, which may be faster.", "cycle": {"simulation": "rev-vdW-DF2's at 250 °C", "outcome": "self-limited growth", "its last cycle's balance for each Mo atom, to two figures, without traces but with side reactions, which an endless supply of gas can make huge": "2.7 MoF5(g) + 2.2 SiH4(g) → Mo(s) + 0.053 MoF6(g) + 1.6 MoF4(g) + 1.1 SiF4(g) + 1.1 SiF2(g) + 4.4 H2(g)", "doubt": "For its gases to leave at 250 °C, the model's crowding has to weaken their binding: MoF4's by at least 2.2 eV. On a real face they may stay, or react in another way.", "route": "One closed route along that cycle's net flows, for one unit of Mo. Others run beside it, so its net reaction needn't be the balance.", "net": {"reaction": "MoF5(g) + 5/4 SiH4(g) → Mo(s) + 5/4 SiF4(g) + 5/2 H2(g)", "electronic energy, and free energy at 200, 300 and 400 °C with each gas at 1 bar, in eV": {"rev-vdW-DF2": [-5.82, -6.34, -6.44, -6.54], "r²SCAN+rVV10": [-6.07, -6.59, -6.69, -6.79], "optB88-vdW": [-5.67, -6.19, -6.29, -6.39], "RPBE": [-5.12, -5.64, -5.74, -5.84]}, "agreement": "The functionals agree on the sign at 300 °C, where they differ by up to 0.95 eV, or 15% of its mean size.", "by_other_methods": {"about": "Enthalpy at 298 K, partly from measurement. The gases and the solid's free atoms are in each method, in Gaussians, with rev-vdW-DF2's vibrations. The atoms condense by their elements' measured enthalpies of sublimation (CRC Handbook, 2000), and a compound forms from its elements in rev-vdW-DF2. It has no spin–orbit coupling, whose lowering of a heavy atom would put deposition further downhill. No rate or simulation uses it. Against the tabulated enthalpies of 12 reductions of gaseous halides and oxides by H₂, the mean absolute error was 0.46 eV (20% of the mean size) in ωB97M-V, 0.55 (23%) in ωB97M(2) and 0.35 (15%) in CCSD(T). So ωB97M-V missed our pass mark (0.5 eV and 15%). On the 26 reactions by which the slabs' methods were checked, the mean absolute error was 0.72 eV (21% of the mean size) in ωB97M-V, 0.85 (25%) in ωB97M(2) and 0.32 (9.4%) in CCSD(T). On the 3 that burn ligands, the mean absolute error was 1.68 eV (2.7% of the mean size) in ωB97M-V, 1.68 (2.7%) in ωB97M(2) and 0.32 (2.1%) in CCSD(T) (on the 1 that gave a value). No scored case had Rh or Ir.", "enthalpy_at_25_°C_eV": {"CCSD(T)": -7.96, "ωB97M-V": -7.35, "ωB97M(2)": -7.1}}}, "doses": [{"dose": "MoF5", "sum": "MoF5(g) + 5/4 Si* → Mo(s) + 5/4 SiF4(g)", "steps": [{"step": "MoF5(g) → MoF5*", "rev-vdW-DF2": [-4.0, 0.0, 3.8, 3.7, 3.7], "r²SCAN+rVV10": [-4.52, 0.0, 3.6, 3.7, 3.7], "optB88-vdW": [-4.08, 0.0, 3.8, 3.7, 3.7], "RPBE": [-2.62, 0.0, 3.8, 3.7, 3.7]}, {"step": "MoF5* → MoF4* + F*, with no saddle by assumption", "note": "Many starts of MoF5* fell apart as they relaxed on the learned potential PET-MAD, so the simulation lets it split and rejoin with no saddle, beside any path that has one. DFT didn't test that.", "reaction_energy_eV": {"rev-vdW-DF2": -0.63, "r²SCAN+rVV10": -0.6, "optB88-vdW": -0.64, "RPBE": -0.44}}, {"step": "MoF4* → MoF3* + F*", "rev-vdW-DF2": [-0.1, 0.51, 7.5, 8.5, 9.1], "r²SCAN+rVV10": [-0.07, 0.53, 7.3, 8.3, 9.0], "optB88-vdW": [-0.1, 0.49, 7.7, 8.6, 9.3], "RPBE": [-0.23, 0.56, 7.0, 8.0, 8.7], "bonds_at_the_saddle": "Mo–F 2.97 Å", "log10_prefactor": 12.9}, {"step": "MoF3* → MoF2* + F*", "rev-vdW-DF2": [-0.44, 0.35, 9.0, 9.7, 10.1], "r²SCAN+rVV10": [-0.51, 0.34, 9.2, 9.8, 10.2], "optB88-vdW": [-0.47, 0.33, 9.2, 9.8, 10.3], "RPBE": [-0.25, 0.53, 7.1, 8.1, 8.8], "bonds_at_the_saddle": "Mo–F 2.26 Å", "log10_prefactor": 12.8}, {"step": "MoF2* → MoF* + F*", "rev-vdW-DF2": [0.3, 0.93, 4.0, 5.7, 6.9], "r²SCAN+rVV10": [0.25, 0.94, 3.9, 5.6, 6.8], "optB88-vdW": [0.3, 0.93, 4.0, 5.7, 7.0], "RPBE": [0.15, 0.79, 5.5, 6.9, 8.0], "bonds_at_the_saddle": "Mo–F 2.29 Å", "log10_prefactor": 13.9}, {"step": "MoF* → Mo* + F*", "rev-vdW-DF2": [0.16, 0.58, 6.5, 7.6, 8.3], "r²SCAN+rVV10": [0.12, 0.62, 6.1, 7.2, 8.0], "optB88-vdW": [0.13, 0.55, 6.8, 7.8, 8.5], "RPBE": [0.41, 0.72, 5.0, 6.3, 7.3], "bonds_at_the_saddle": "Mo–F 2.80 Å", "log10_prefactor": 12.7}, {"step": "Si* + F* → SiF*", "times": "5/4", "rev-vdW-DF2": [-0.21, 0.83, 4.1, 5.6, 6.7], "r²SCAN+rVV10": [-0.17, 1.03, 1.9, 3.8, 5.2], "optB88-vdW": [-0.18, 0.84, 3.9, 5.5, 6.6], "RPBE": [-0.44, 0.74, 5.0, 6.3, 7.3], "bonds_at_the_saddle": "F–Si 2.20 Å", "log10_prefactor": 12.9}, {"step": "SiF* + F* → SiF2*", "times": "5/4", "rev-vdW-DF2": [0.46, 0.75, 4.7, 6.1, 7.1], "r²SCAN+rVV10": [0.56, 0.9, 3.1, 4.8, 6.0], "optB88-vdW": [0.45, 0.76, 4.5, 6.0, 7.0], "RPBE": [0.38, 0.69, 5.4, 6.7, 7.6], "bonds_at_the_saddle": "F–Si 2.22 Å", "log10_prefactor": 12.7}, {"step": "SiF2* + F* → SiF3*", "times": "5/4", "rev-vdW-DF2": [-0.26, 0.31, 9.1, 9.7, 10.1], "r²SCAN+rVV10": [-0.25, 0.38, 8.4, 9.1, 9.6], "optB88-vdW": [-0.28, 0.3, 9.2, 9.8, 10.2], "RPBE": [-0.32, 0.34, 8.8, 9.5, 9.9], "bonds_at_the_saddle": "Si–F 2.38 Å", "log10_prefactor": 12.4}, {"step": "SiF3* + F* → SiF4*", "times": "5/4", "rev-vdW-DF2": [0.96, 1.12, 0.7, 2.9, 4.4], "r²SCAN+rVV10": [1.08, 1.16, 0.3, 2.5, 4.1], "optB88-vdW": [0.94, 1.13, 0.7, 2.8, 4.3], "RPBE": [0.49, 0.99, 2.2, 4.1, 5.4], "bonds_at_the_saddle": "Si–F 1.62 Å", "log10_prefactor": 12.7}, {"step": "SiF4* → SiF4(g)", "times": "5/4", "rev-vdW-DF2": [0.22, 0.22, 12.9, 13.1, 13.1], "r²SCAN+rVV10": [0.32, 0.32, 11.8, 12.2, 12.5], "optB88-vdW": [0.29, 0.29, 12.1, 12.5, 12.7], "RPBE": [-0.13, 0.0, 13.0, 13.1, 13.1], "log10_prefactor": 15.0}, {"step": "Mo* → Mo(s)", "reaction_energy_eV": {"rev-vdW-DF2": -1.12, "r²SCAN+rVV10": -1.18, "optB88-vdW": -1.03, "RPBE": -0.99}}]}, {"dose": "SiH4", "sum": "5/4 SiH4(g) → 5/2 H2(g) + 5/4 Si*", "steps": [{"step": "SiH4(g) → SiH4*", "times": "5/4", "rev-vdW-DF2": [-2.45, 0.0, 5.2, 5.1, 5.1], "r²SCAN+rVV10": [-2.78, 0.0, 5.2, 5.1, 5.1], "optB88-vdW": [-2.26, 0.0, 5.2, 5.1, 5.1], "RPBE": [-1.83, 0.0, 5.2, 5.1, 5.1]}, {"step": "SiH4* → SiH* + 3 H*, with no saddle by assumption", "times": "5/4", "note": "Many starts of SiH4* fell apart as they relaxed on the learned potential PET-MAD, so the simulation lets it split and rejoin with no saddle, beside any path that has one. DFT didn't test that.", "reaction_energy_eV": {"rev-vdW-DF2": -1.16, "r²SCAN+rVV10": -1.28, "optB88-vdW": -1.14, "RPBE": -1.11}}, {"step": "SiH* → Si* + H*", "times": "5/4", "rev-vdW-DF2": [-0.37, 0.33, 10.1, 10.6, 11.0], "r²SCAN+rVV10": [-0.38, 0.41, 9.3, 9.9, 10.4], "optB88-vdW": [-0.34, 0.35, 9.8, 10.4, 10.8], "RPBE": [-0.27, 0.41, 9.2, 9.9, 10.4], "bonds_at_the_saddle": "Si–H 2.07 Å", "log10_prefactor": 13.5}, {"step": "2 H* → H2*, with no saddle by assumption", "times": "5/2", "note": "Many starts of H2* fell apart as they relaxed on the learned potential PET-MAD, so the simulation lets it split and rejoin with no saddle, beside any path that has one. DFT didn't test that.", "reaction_energy_eV": {"rev-vdW-DF2": 1.01, "r²SCAN+rVV10": 1.13, "optB88-vdW": 0.99, "RPBE": 0.95}}, {"step": "H2* → H2(g)", "times": "5/2", "rev-vdW-DF2": [0.4, 0.4, 10.5, 11.1, 11.6], "r²SCAN+rVV10": [0.49, 0.49, 9.5, 10.3, 10.9], "optB88-vdW": [0.35, 0.35, 11.0, 11.6, 11.9], "RPBE": [0.21, 0.21, 12.6, 12.8, 13.0], "log10_prefactor": 14.7}]}]}, "competing_reactions": {"fastest_steps_of_each_reactant_and_ligand": {"MoF5*": [{"step": "MoF5* → MoF4* + F*", "rev-vdW-DF2": [-0.63, 0.09, 11.3, 11.4, 11.6], "r²SCAN+rVV10": [-0.6, 0.08, 11.4, 11.6, 11.7], "optB88-vdW": [-0.64, 0.09, 11.3, 11.5, 11.6], "RPBE": [-0.44, 0.13, 10.9, 11.1, 11.3], "bonds_at_the_saddle": "Mo–F 2.15 Å", "log10_prefactor": 12.3}, {"step": "MoF5* + SiH3* → MoF4* + SiH3F*", "note": "Its top isn't a converged saddle, but is held where a learned potential's was.", "rev-vdW-DF2": [-0.82, 0.36, 7.6, 8.2, 8.7], "r²SCAN+rVV10": [-0.77, 0.45, 6.6, 7.5, 8.0], "optB88-vdW": [-0.77, 0.3, 8.2, 8.7, 9.1], "RPBE": [-0.75, 0.71, 3.9, 5.2, 6.1], "log10_prefactor": 11.4}, {"step": "MoF5* + Si* → MoF4* + SiF*", "rev-vdW-DF2": [-0.85, 0.74, 5.3, 6.6, 7.6], "r²SCAN+rVV10": [-0.77, 0.83, 4.4, 5.9, 6.9], "optB88-vdW": [-0.82, 0.73, 5.4, 6.8, 7.7], "RPBE": [-0.89, 0.75, 5.1, 6.5, 7.5], "bonds_at_the_saddle": "Mo–F 2.19 Å, F–Si 1.91 Å", "log10_prefactor": 13.1}, {"step": "MoF5* → MoF5(g)", "rev-vdW-DF2": [4.0, 4.0, -23.3, -16.0, -11.0], "r²SCAN+rVV10": [4.52, 4.52, -28.8, -20.6, -14.8], "optB88-vdW": [4.08, 4.08, -24.1, -16.7, -11.6], "RPBE": [2.62, 2.62, -8.6, -3.9, -0.6], "log10_prefactor": 19.2}], "SiH4*": [{"step": "SiH4* → SiH3* + H*", "note": "Its lowest proposed path had no saddle. Any further barrier is the height of a pose on that path over the lowest one.", "rev-vdW-DF2": [-0.37, 0.0, 13.0, 13.1, 13.1], "r²SCAN+rVV10": [-0.39, 0.0, 13.0, 13.1, 13.1], "optB88-vdW": [-0.36, 0.0, 13.0, 13.1, 13.1], "RPBE": [-0.36, 0.0, 13.0, 13.1, 13.1], "log10_prefactor": 13.1}, {"step": "SiH4* → SiH* + 3 H*, with no saddle by assumption", "values": "as above"}, {"step": "SiH4* → SiH4(g)", "rev-vdW-DF2": [2.45, 2.45, -10.3, -5.7, -2.6], "r²SCAN+rVV10": [2.78, 2.78, -13.8, -8.7, -5.1], "optB88-vdW": [2.26, 2.26, -8.3, -4.1, -1.2], "RPBE": [1.83, 1.83, -3.6, -0.2, 2.1], "log10_prefactor": 15.8}]}, "the_precursor_alone": {"about": "One dose and purge of the precursor on the clean face at 400 °C, in rev-vdW-DF2's simulation.", "gases_given_off_less_taken_up_per_nm2": {"MoF5(g)": -5.7, "MoF4(g)": 1.6, "MoF6(g)": 1.3}, "left_on_each_nm2": {"F*": 14}, "doubt": "For its gases to leave at 400 °C, the model's crowding has to weaken their binding: MoF4's by at least 1.6 eV. On a real face they may stay, or react in another way.", "one_of_its_routes": "MoF5(g) → 1/2 MoF6(g) + 1/2 MoF4(g)", "steps": [{"step": "MoF5(g) → MoF5*", "values": "as above"}, {"step": "MoF5* → MoF4* + F*, with no saddle by assumption", "times": "1/2", "values": "as above"}, {"step": "MoF5* + F* → MoF6*", "times": "1/2", "rev-vdW-DF2": [1.88, -13.0, -8.2, -4.9], "r²SCAN+rVV10": [1.93, 2.48, -12.4, -7.8, -4.5], "optB88-vdW": [1.82, 2.42, -11.8, -7.3, -4.1], "RPBE": [1.62, 1.92, -6.4, -2.8, -0.3], "bonds_at_the_saddle": "Mo–F 3.35 Å", "log10_prefactor": 14.0}, {"step": "MoF6* → MoF6(g)", "times": "1/2", "rev-vdW-DF2": [2.59, 2.59, -11.7, -7.1, -3.8], "r²SCAN+rVV10": [3.37, 3.37, -20.0, -13.9, -9.7], "optB88-vdW": [2.81, 2.81, -14.0, -8.9, -5.4], "RPBE": [1.46, 1.46, 0.3, 2.9, 4.6], "log10_prefactor": 15.7}, {"step": "MoF4* → MoF4(g)", "times": "1/2", "rev-vdW-DF2": [4.34, 4.34, -26.1, -18.2, -12.7], "r²SCAN+rVV10": [4.5, 4.5, -27.8, -19.6, -13.9], "optB88-vdW": [4.35, 4.35, -26.2, -18.3, -12.8], "RPBE": [2.77, 2.77, -9.4, -4.5, -1.0], "log10_prefactor": 19.9}]}, "by_thermodynamics": {"about": "Each reactant's most favourable overall reaction by itself or with the film, whatever its rate, among the calculated solids and this network's gases, by rev-vdW-DF2's free energy at 300 °C.", "MoF5": {"reaction": "MoF5(g) → 1/6 Mo(s) + 5/6 MoF6(g)", "electronic energy, and free energy at 200, 300 and 400 °C with each gas at 1 bar, in eV": {"rev-vdW-DF2": [-0.58, -0.21, -0.13, -0.06], "r²SCAN+rVV10": [-0.43, -0.06, 0.01, 0.08], "optB88-vdW": [-0.53, -0.16, -0.09, -0.02], "RPBE": [-0.28, 0.09, 0.17, 0.24]}, "agreement": "The functionals disagree on the sign at 300 °C, where they differ by up to 0.30 eV."}, "SiH4": {"reaction": "3 Mo(s) + SiH4(g) → Mo3Si(s) + 2 H2(g)", "electronic energy, and free energy at 200, 300 and 400 °C with each gas at 1 bar, in eV": {"rev-vdW-DF2": [-1.44, -1.94, -2.03, -2.13], "r²SCAN+rVV10": [-1.55, -2.05, -2.14, -2.23], "optB88-vdW": [-1.19, -1.69, -1.78, -1.88], "RPBE": [-1.24, -1.74, -1.83, -1.93]}, "agreement": "The functionals agree on the sign at 300 °C, where they differ by up to 0.36 eV, or 19% of its mean size."}}, "decomposition_in_the_gas": {"method": "Single points in Gaussian bases in our DFT code, on PBE0-D3(BJ) structures, for the single steps that a search with the learned potential OrbMol-v2 found likeliest. Saddles have transition-state theory's rates, and bonds that break without one a ceiling, from rejoining at every collision. The rates are for 10 Pa of the vapour in 100 Pa of N2, and are forward ones alone, so less is lost where the products rejoin. Surfaces, chains and routes of several steps aren't counted, and can be far faster. Against 5 measured rates of silanes' and aluminium alkyls' eliminations at high pressure, the rates were off by a mean factor of 18.1 in ωB97M-V, 19.8 in PBE0-D3(BJ) and 86.0 in r²SCAN-D4. As free-energy barriers, in ωB97M-V, 8 differences between them of over 0.2 eV (0.68 on average) were 29% off, and 100% had the right sign. So ωB97M-V missed our pass mark (tenfold, with differences under 50% off and 85% right in sign). No transition metal's rate was checked, nor the slowing at low pressure. These rates aren't in the simulation.", "MoF5": {"fastest_at_400_°C": "MoF5 → MoF4 + F", "log10 of a ceiling on the calculated channels' forward rate per second at 200, 300 and 400 °C": {"ωB97M-V": [-25.5, -18.1, -12.9], "PBE0-D3(BJ)": [-25.1, -17.8, -12.7], "r²SCAN-D4": [-29.7, -21.5, -15.8], "ωB97M(2)": [-26.7, -18.9, -13.6], "CCSD(T)": [-25.3, -17.9, -12.8]}, "notes_on_the_results": {"doubts": ["The splitting of Mo2F10 or Mo3F15 isn't counted as decomposition. In ωB97M-V, 0.483% of the formula units in 10 Pa are single MoF5 at 100 °C, and 100% at 400 °C. The total lacks their reactions with each other, and the oligomers' own channels."]}}, "SiH4": {"fastest_at_400_°C": "SiH4 → SiH2 + H2", "doubts": ["This molecule is one of the check's. At 837 °C and high pressure, ωB97M-V's rate for single molecules is 7.4 times too slow."], "log10 of the calculated channels' forward rate per second at 200, 300 and 400 °C": {"ωB97M-V": [-13.9, -9.4, -6.3], "PBE0-D3(BJ)": [-14.8, -10.2, -6.9], "r²SCAN-D4": [-15.2, -10.5, -7.2], "ωB97M(2)": [-14.9, -10.2, -7.0], "CCSD(T)": [-14.4, -9.8, -6.7]}}}}, "simulated_growth": {"about": "Simulated every 25 °C. Growth is the metal's atoms a nm² in the last cycle, and counts from 0.15. It's unlimited, as in chemical vapour deposition, if it's over 30 or if a dose of the precursor by itself still deposits over a quarter as much after 200 to 1,900 s of it, on the shared steps, which lack any traps or routes that this cycle's add. That deposit may then still be changing, by tenfold or more. What one reactant deposits otherwise is named at about that share, and etching is a net loss of the metal. Such rates assume an endless supply of gas. Self-limited growth needn't be saturated, since the cycle may clear the residues that stop a reactant by itself. A window is where growth is self-limited, the metal's share of the deposit is within 9 at.% of the film's, the precursor doesn't go on depositing with its residues, and no foreign solid is named. One is named only if it's favoured at the end of every dose (in unlimited growth, of the precursor's), among the elements and the incomplete set of compounds, nearly all binary, that were calculated. The face also has to hold over one atom a nm² of each of its foreign elements, even if only in whole ligands, so a solid may be favoured within a window too. Of several, the one that gains most for each of its atoms is named, though another may be more stable. All four functionals put every checked deposition from a halide, a carbonyl or RuO4 too far uphill, by about half of its enthalpy's mean size, so a lack of growth, or etching, may be false even where they agree.", "doubt": "MoF4 leaves as fast as its vapour pressure in the model allows at 100 to 150 °C in rev-vdW-DF2; 175 to 250 °C in r²SCAN+rVV10; 150 to 200 °C in optB88-vdW. That rate is an upper bound, and the pressure can be several powers of ten off, so any etching, onset or end of growth there is unsure. Whether rev-vdW-DF2 has a window rests on which adsorbates are assumed to crowd each other.", "rev-vdW-DF2": {"outcomes": {"50 °C": "self-limited growth, with solid MoSi2 favoured", "75 to 650 °C": "self-limited growth"}, "°C": [100, 150, 200, 250, 300, 350, 400], "Mo in a cycle": [11, 9.1, 8.6, 11, 13, 14, 14], "Mo from the precursor alone": [0, 0, 0, 0, 0, 0, 0]}, "r²SCAN+rVV10": {"outcomes": {"50 to 100 °C": "self-limited growth, with solid MoSi2 favoured", "125 to 650 °C": "self-limited growth"}, "°C": [100, 150, 200, 250, 300, 350, 400], "Mo in a cycle": [6.9, 12, 12, 10, 12, 13, 14], "Mo from the precursor alone": [0.011, 0.073, 0.73, 0, 0, 0, 0]}, "optB88-vdW": {"outcomes": {"50 °C": "self-limited growth, with solid MoSi2 favoured", "75 to 650 °C": "self-limited growth"}, "°C": [100, 150, 200, 250, 300, 350, 400], "Mo in a cycle": [11, 12, 10, 12, 13, 13, 14], "Mo from the precursor alone": [0.021, 0.23, 0, 0, 0, 0, 0]}, "RPBE": {"outcomes": {"50 to 125 °C": "no growth of Mo", "150 to 500 °C": "self-limited growth", "525 to 650 °C": "etching"}, "°C": [100, 150, 200, 250, 300, 350, 400], "Mo in a cycle": [0, 0.37, 7.4, 11, 12, 12, 11], "Mo from the precursor alone": [0, 0, 0, 0, 0, 0, -0.5], "at_125_°C_where_the_cycles_give_no_growth": {"left_on_each_nm2": {"Si*": 14, "F*": 3.0, "H*": 0.29, "SiF*": 0.14}, "most_limiting_step": "MoF* → Mo* + F*, in the dose and purge of MoF5. Its barrier on the bare face is 0.72 eV. Made ten times faster both ways, it raises the growth a few cycles later from 0.018 to 0.16, the most of 24 tried that pile up no residue. Over the last 20 of 200 more cycles the mean growth is 0.16 with that haste, and 0.018 without. It makes a bare adatom, which real growth may not need."}}, "rev-vdW-DF2, if every adsorbate crowds every other": {"50 to 650 °C": "no growth of Mo, with solid MoSi2 favoured"}, "rev-vdW-DF2, if a metal atom can join or leave the film with one halogen, as at a kink": {"50 °C": "self-limited growth, with solid MoSi2 favoured", "75 to 650 °C": "self-limited growth"}}, "one_simulated_cycle": {"about": "Cycle 6 of rev-vdW-DF2's simulation at 250 °C, on each nm². Only the largest amounts are given.", "doses": [{"dose": "MoF5", "gases_given_off_less_taken_up": {"MoF5(g)": -30, "MoF4(g)": 18, "SiF4(g)": 12, "SiF2(g)": 5.8, "MoF6(g)": 0.59, "SiHF3(g)": 0.021}, "left_after_its_purge": {"F*": 14}}, {"dose": "SiH4", "gases_given_off_less_taken_up": {"H2(g)": 49, "SiH4(g)": -24, "SiF2(g)": 6.5, "SiHF3(g)": 0.37, "SiH3F(g)": 0.064, "SiF4(g)": 0.037}, "left_after_its_purge": {"Si*": 18}}]}, "simulated_window_up_to_400_°C": {"rev-vdW-DF2": "75 to 400 °C", "r²SCAN+rVV10": "125 to 400 °C", "optB88-vdW": "75 to 400 °C", "RPBE": "150 to 400 °C", "agreement": "All have one, and share 150 to 400 °C.", "rev-vdW-DF2, if every adsorbate crowds every other": "none", "rev-vdW-DF2, if a metal atom can join or leave the film with one halogen, as at a kink": "75 to 400 °C", "solids_within_a_cycle": "At 250 °C rev-vdW-DF2 favours solid Si after SiH4, by 2.54 eV an atom. The model keeps such atoms on top, for another dose to remove, so a real film may be less pure, or that solid.", "self-limited growth, without the window's other conditions": {"rev-vdW-DF2": "50 to 400 °C", "r²SCAN+rVV10": "50 to 400 °C", "optB88-vdW": "50 to 400 °C", "RPBE": "150 to 400 °C"}}}